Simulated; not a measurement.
{"series": "Ions by the loss of OMe from TiCp(OMe)ₙ, in the gas", "what_changes": "the number of OMe ligands, n", "about": "These values are gathered from the members' own records, and the series may have further members that aren't given here. A pair of members is compared in the methods that have both. The methods disagree on it if two put it in opposite orders, each by more than any stated margin, and it's otherwise too close to tell if one is within that margin. Signs are counted likewise. A percentage is null where the mean size is within the margin. Agreement between methods doesn't show that they're right.", "quantities": [{"quantity": "the threshold at 0 K of dissociative attachment, with the electron on what is lost, in eV", "methods_and_checks": ["A threshold is the least energy that an electron has to bring for the parts at rest, with no barrier or resonance calculated, and a negative one means that the step gives out energy. Single points in PySCF, in a triple-zeta basis with diffuse functions (quadruple zeta for CCSD(T)), on ωB97X-D3(BJ) structures, with a shared spin–orbit shift and, unless the value is vertical, zero-point energy. A member may never have been made. Each ion has the lowest form that any start reached. Other isomers weren't searched for, and may lie lower. Thresholds of attachment aren't checked against measurements."], "members": [{"member": "e⁻ + TiCp(OMe) → TiCp + OCH3⁻", "note": "The doublet of TiCp lies too close to its quartet to be sure of its spin.", "ωB97M-V": 3.52, "PBE0-D3(BJ)": 3.46, "r²SCAN-D4": 3.53, "B2GP-PLYP-D3(BJ)": 3.59, "CCSD(T)": 3.65}, {"member": "e⁻ + TiCp(OMe)2 → TiCp(OMe) + OCH3⁻", "ωB97M-V": 2.87, "PBE0-D3(BJ)": 2.87, "r²SCAN-D4": 2.99, "B2GP-PLYP-D3(BJ)": 2.98}, {"member": "e⁻ + TiCp(OMe)3 → TiCp(OMe)2 + OCH3⁻", "ωB97M-V": 1.89, "PBE0-D3(BJ)": 1.98, "r²SCAN-D4": 2.25, "B2GP-PLYP-D3(BJ)": 2.25}], "agreement": {"margin": 0.05, "all methods": {"on_each_member's_sign": {"agree": 3, "disagree": 0}, "on_each_pair's_order": {"agree": 3, "disagree": 0}}, "PBE0-D3(BJ) against ωB97M-V": {"on_each_member's_sign": {"agree": 3, "disagree": 0}, "on_each_pair's_order": {"agree": 3, "disagree": 0}, "mean_difference": 0.01, "mean_absolute_difference_as_percent_of_the_mean_size": 1.8, "mean_absolute_difference_in_changes_between_members_as_percent_of_their_mean_size": 9.2}, "r²SCAN-D4 against ωB97M-V": {"on_each_member's_sign": {"agree": 3, "disagree": 0}, "on_each_pair's_order": {"agree": 3, "disagree": 0}, "mean_difference": 0.163, "mean_absolute_difference_as_percent_of_the_mean_size": 5.9, "mean_absolute_difference_in_changes_between_members_as_percent_of_their_mean_size": 21.5}, "B2GP-PLYP-D3(BJ) against ωB97M-V": {"on_each_member's_sign": {"agree": 3, "disagree": 0}, "on_each_pair's_order": {"agree": 3, "disagree": 0}, "mean_difference": 0.18, "mean_absolute_difference_as_percent_of_the_mean_size": 6.5, "mean_absolute_difference_in_changes_between_members_as_percent_of_their_mean_size": 17.8}}}, {"quantity": "the threshold at 0 K of dissociative ionisation, in eV", "methods_and_checks": ["A threshold is the least energy that an electron has to bring for the parts at rest, with no barrier or resonance calculated, and a negative one means that the step gives out energy. Single points in PySCF, in a triple-zeta basis with diffuse functions (quadruple zeta for CCSD(T)), on ωB97X-D3(BJ) structures, with a shared spin–orbit shift and, unless the value is vertical, zero-point energy. A member may never have been made. Each ion has the lowest form that any start reached. Other isomers weren't searched for, and may lie lower. The check that follows covers only the members that are marked as within it. On 16 measured thresholds of dissociative ionisation (of halomethanes, three hydrides and three carbonyls), ωB97M-V is off by a mean of 0.25 eV (2.1%), which passes the limit of 3% that was set beforehand, as do its trends."], "members": [{"member": "e⁻ + TiCp(OMe) → TiCp⁺ + OCH3 + 2 e⁻", "note": "ωB97M-V is 0.37 eV from CCSD(T) for this value, so the main value is unsure.", "ωB97M-V": 10.4, "PBE0-D3(BJ)": 10.33, "r²SCAN-D4": 10.45, "B2GP-PLYP-D3(BJ)": 10.61, "CCSD(T)": 10.77}, {"member": "e⁻ + TiCp(OMe)2 → TiCp(OMe)⁺ + OCH3 + 2 e⁻", "ωB97M-V": 10.28, "PBE0-D3(BJ)": 10.18, "r²SCAN-D4": 10.34, "B2GP-PLYP-D3(BJ)": 10.38}, {"member": "e⁻ + TiCp(OMe)3 → TiCp(OMe)2⁺ + OCH3 + 2 e⁻", "ωB97M-V": 9.87, "PBE0-D3(BJ)": 9.73, "r²SCAN-D4": 9.84, "B2GP-PLYP-D3(BJ)": 9.88}], "agreement": {"margin": 0.05, "all methods": {"on_each_member's_sign": {"agree": 3, "disagree": 0}, "on_each_pair's_order": {"agree": 3, "disagree": 0}}, "PBE0-D3(BJ) against ωB97M-V": {"on_each_member's_sign": {"agree": 3, "disagree": 0}, "on_each_pair's_order": {"agree": 3, "disagree": 0}, "mean_difference": -0.103, "mean_absolute_difference_as_percent_of_the_mean_size": 1.0, "mean_absolute_difference_in_changes_between_members_as_percent_of_their_mean_size": 13.2}, "r²SCAN-D4 against ωB97M-V": {"on_each_member's_sign": {"agree": 3, "disagree": 0}, "on_each_pair's_order": {"agree": 3, "disagree": 0}, "mean_difference": 0.0267, "mean_absolute_difference_as_percent_of_the_mean_size": 0.5, "mean_absolute_difference_in_changes_between_members_as_percent_of_their_mean_size": 17.0}, "B2GP-PLYP-D3(BJ) against ωB97M-V": {"on_each_member's_sign": {"agree": 3, "disagree": 0}, "on_each_pair's_order": {"agree": 3, "disagree": 0}, "mean_difference": 0.107, "mean_absolute_difference_as_percent_of_the_mean_size": 1.0, "mean_absolute_difference_in_changes_between_members_as_percent_of_their_mean_size": 37.7}}}, {"quantity": "the threshold at 0 K of dissociative attachment, with the electron on what remains, in eV", "methods_and_checks": ["A threshold is the least energy that an electron has to bring for the parts at rest, with no barrier or resonance calculated, and a negative one means that the step gives out energy. Single points in PySCF, in a triple-zeta basis with diffuse functions (quadruple zeta for CCSD(T)), on ωB97X-D3(BJ) structures, with a shared spin–orbit shift and, unless the value is vertical, zero-point energy. A member may never have been made. Each ion has the lowest form that any start reached. Other isomers weren't searched for, and may lie lower. Thresholds of attachment aren't checked against measurements."], "members": [{"member": "e⁻ + TiCp(OMe) → TiCp⁻ + OCH3", "note": "The methods disagree on the spin of TiCp⁻: the quintet is lower in PBE0-D3(BJ) and r²SCAN-D4, by up to 0.15 eV. The relaxed TiCp⁻ is taken as the triplet in every method. In r²SCAN-D4, TiCp⁻ slid away from the electronic state that it started in.", "ωB97M-V": 4.45, "PBE0-D3(BJ)": 4.5, "r²SCAN-D4": 4.53, "B2GP-PLYP-D3(BJ)": 4.65, "CCSD(T)": 4.6}, {"member": "e⁻ + TiCp(OMe)3 → TiCp(OMe)2⁻ + OCH3", "note": "The methods disagree on the spin of TiCp(OMe)2⁻: the triplet is lower in PBE0-D3(BJ) and r²SCAN-D4, by up to 0.11 eV. The relaxed TiCp(OMe)2⁻ is taken as the singlet in every method.", "ωB97M-V": 3.39, "PBE0-D3(BJ)": 3.52, "r²SCAN-D4": 3.73, "B2GP-PLYP-D3(BJ)": 3.91}], "agreement": {"margin": 0.05, "all methods": {"on_each_member's_sign": {"agree": 2, "disagree": 0}, "on_each_pair's_order": {"agree": 1, "disagree": 0}}, "PBE0-D3(BJ) against ωB97M-V": {"on_each_member's_sign": {"agree": 2, "disagree": 0}, "on_each_pair's_order": {"agree": 1, "disagree": 0}, "mean_difference": 0.09, "mean_absolute_difference_as_percent_of_the_mean_size": 2.3, "mean_absolute_difference_in_changes_between_members_as_percent_of_their_mean_size": 7.5}, "r²SCAN-D4 against ωB97M-V": {"on_each_member's_sign": {"agree": 2, "disagree": 0}, "on_each_pair's_order": {"agree": 1, "disagree": 0}, "mean_difference": 0.21, "mean_absolute_difference_as_percent_of_the_mean_size": 5.4, "mean_absolute_difference_in_changes_between_members_as_percent_of_their_mean_size": 24.5}, "B2GP-PLYP-D3(BJ) against ωB97M-V": {"on_each_member's_sign": {"agree": 2, "disagree": 0}, "on_each_pair's_order": {"agree": 1, "disagree": 0}, "mean_difference": 0.36, "mean_absolute_difference_as_percent_of_the_mean_size": 9.2, "mean_absolute_difference_in_changes_between_members_as_percent_of_their_mean_size": 30.2}}}]}